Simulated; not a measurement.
{"formula": "Cu3SbS4", "space_group": "I-42m", "property": "optical response and colour of a metal", "method": {"name": "r²SCAN", "program": "dft", "known_error": "In our tests on 21 metals, its reflectance near 633 nm missed the measured one by 4 percentage points in the median, but by 19 to 28 in copper, TiN and AuAl₂, and in an earlier test by 38 in VN."}, "notes": ["The spectrum is that of independent particles, without local fields or spin–orbit coupling. The free electrons' damping isn't calculated, but taken as 0.1 eV. The transitions between bands are smeared by 0.1 eV, and their lifetimes, which would smooth peaks and dips, are left out.", "A reflectance is a flat surface's at normal incidence, and the colour is that of its mirror reflection in daylight. They and ε are means over polarisations. The film is free-standing and has that mean ε, and the sunlight is AM1.5G. The sphere is far smaller than the wavelength, and a value for a range is a mean over photon energy.", "r²SCAN puts the filled d bands of Cu too high, so any transitions from them begin too low, in a true metal by some tenths of an eV.", "The remaining notes are on the crystal's structure and ground state.", "r²SCAN puts Cu's and Ag's filled d levels too high, so such a compound's gap is typically 0.6 to 1.1 eV too narrow, and can close."], "caution": "Some of these results are doubtful; see the notes after them.", "values": {"unscreened_plasma_energy_of_free_electrons_eV": null, "polarisation_of_plasmon_and_onset": "none, as they are those of the mean ε", "lowest_plasmon_eV": null, "interband_onset_eV": null, "reflectance_percent": {"450 nm": 30, "550 nm": 26, "633 nm": 28, "650 nm": 28}, "permittivity_at_633_nm": {"ε1": 6.9, "ε2": 5.7}, "interband_ε2": {"0.5 eV": 15, "0.75 eV": 18, "1 eV": 11, "1.25 eV": 7.4, "1.5 eV": 5.2, "2 eV": 5.7, "3 eV": 8.8, "5 eV": 5.9}, "colour_CIELAB": {"L*": 58, "a*": 5, "b*": -5, "C*": 7}, "sunlight_absorbed_by_an_opaque_piece_percent": 69, "daylight_through_a_10_nm_film_percent": 57, "width_of_hyperbolic_range_eV": 0.0, "absorption_of_a_small_sphere_in_water_um2_per_um3": {"400 to 700 nm": 9.4, "700 to 1350 nm": 7.3}, "mean_interband_ε2_from_800_to_2500_nm": 12}, "structure": {"cell": {"a": 5.371, "c": 10.741}, "sites": [["Cu", "2a", 0, 0, 0], ["Cu", "4d", 0, 0.5, 0.25], ["Sb", "2b", 0, 0, 0.5], ["S", "8i", 0.238, 0.238, 0.1317]], "relaxed_in": "r²SCAN", "starting_structure": "a measured one from the Crystallography Open Database"}, "measured": ["The measured optical gap is about 0.9 eV, at room temperature, by diffuse reflectance, on a polycrystal, taken here to be of the form with space group I-42m (Goto et al., arXiv:1502.04762, 2015).", "A measured optical gap includes the effect of vibrations, which usually narrow it, by as much as 1 eV in the widest gaps. The exciton's binding lowers it too, and only some calculations include that. It can lie above a calculated one where the gap is indirect or forbidden, or where it is read from a Tauc plot, which depends on the kind of transition that is assumed."], "ground_state": {"method": "r²SCAN", "program": "dft", "energy_above_hull_meV_per_atom": 15, "magnetic_order": "none"}, "notes_on_the_results": {"notes": ["A gap has been measured in this crystal, though the bands that are used here have none. So it may really be no metal, and the results hold only for the calculated state.", "In this method it is a semimetal, whose few free carriers depend on how the Fermi level is smeared. Their plasma energy comes out about 1.0 eV (1.0 across c and 0.9 along c), which is too rough to count as a value, and the plasmon gets none either.", "Up to 8 eV, the mean ε₂ of the transitions between bands has local peaks of 19 at 0.7 eV, 9.0 at 3.0 eV and 11 at 7.0 eV. It is already over 1 at 0.3 eV, the lowest energy that is looked at, so no onset is given.", "At 633 nm, depending on the polarisation, it reflects 26% across c and 31% along c, a contrast of 5 points.", "Between 0.5 and 5 eV, a small sphere of it in water absorbs with its most prominent peak at 2.24 eV, where its cross-section for each volume is 9.7 μm² per μm³ and ε is 5.2 + 5.3i for the polarisation that absorbs most. By 5 eV that cross-section has risen further, to 41. The sphere's plasmon needs ε₁ near −3.5 and a small ε₂."]}, "run_times": {"this_property": ["r²SCAN single point with independent-particle optics (8 atoms, 392 k-points, 46 empty bands): 10 min on 4 vCPUs (AMD EPYC)."]}}